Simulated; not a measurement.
{"formula": "K2Mn(PO4)2", "space_group": "P-3", "property": "band gap", "method": {"name": "HSE06, without phonons or spin–orbit coupling", "program": "dft", "known_error": "In our tests on 44 magnetic insulators of 3d metals, HSE06 missed the measured gap, mostly an edge of absorption, by 0.7 eV on average, and was usually too wide."}, "notes": ["The least direct gap is taken within one spin.", "HSE06's band edges were sought on its k-mesh, at points where the ground state's bands lie at or near their edges, and where its own levels pointed to a narrower gap. So a place that symmetry doesn't fix is usually taken from those bands, and is only rough.", "Excitations within a partly filled d shell can absorb light far below this gap.", "Coordinates of k are in the reciprocal axes of the conventional cell.", "The remaining notes are on the crystal's structure and ground state.", "r²SCAN+U can choose the wrong magnetic order, or give one to a crystal that really has none."], "caution": "The crystal's structure or ground state is in some doubt; see the notes after the results.", "structure": {"cell": {"a": 4.851, "c": 8.962}, "sites": [["K", "2d", "1/3", "2/3", 0.3551], ["Mn", "1a", 0, 0, 0], ["P", "2d", "1/3", "2/3", 0.8234], ["O", "2d", "1/3", "2/3", 0.6537], ["O", "6g", 0.0575, 0.3419, 0.8768]], "relaxed_in": "r²SCAN+U (U = 1.7 eV on Mn)", "starting_structure": "a calculated one from the Open Quantum Materials Database"}, "values": {"band_gap_eV": 3.6, "gap_type": "between opposite spins", "valence_top_at": "A", "conduction_bottom_at": "near k = (0.24, −0.09, 0.33)", "least_direct_gap_eV": 3.65, "least_direct_gap_at": "near k = (0.25, 0.25, 0)", "sizes_of_the_largest_moments_within_atomic_spheres_μB": {"Mn": 2.62}}, "ground_state": {"method": "r²SCAN+U", "program": "dft", "energy_above_hull_meV_per_atom": 0, "band_gap_eV": 2.39, "magnetic_order": "ferromagnetic", "kind_of_order_is_decided_in_this_method": false}, "notes_on_the_results": {"notes": ["The valence top is in the minority spin, and the conduction bottom in the other.", "The remaining notes are on the crystal's structure and ground state.", "The magnetic order is undecided, since the lowest states are too close to rank with confidence."]}, "run_times": {"this_property": ["HSE06 single point with band energies (13 atoms, 48 k-points, bands at 6 k-points, spin-polarised): 30 s on 16 vCPUs (Intel Xeon)."]}}